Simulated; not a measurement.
{"material": "amorphous Hf₉₁Si₉ oxide", "nominal_atomic_percent": {"Hf": 30.33, "O": 66.67, "Si": 3.0}, "how_its_cells_were_made": "The learned potential PET-MAD-S 1.6 cooled 6 melts of about 99 atoms (starting temperature 4100 to 4500 K) at 90 to 98 K/ps, with its pressure corrected to DFT's, to 45% of their starting temperature, and then to 300 K in a few ps. VASP, in r²SCAN+rVV10 without spin, then relaxed each glass's atoms and volume at 0 K. Springs kept the hot anions from pairing. So fast a quench leaves more disorder than a real glass has, and the composition may really crystallise or unmix.", "cell": "Number 5 of 6. One cell's values scatter about the glass's.", "atoms_in_the_cell": {"Hf": 30, "O": 66, "Si": 3}, "structure": {"method": "A learned potential's quench, last relaxed in r²SCAN+rVV10 by our DFT code.", "cubic_cell_side_angstrom": 10.647, "positions_angstrom": {"Hf": [[9.02, 2.62, 7.32], [5.27, 8.02, 9.19], [0.35, 2.19, 1.67], [3.54, 0.13, 7.58], [0.49, 9.53, 7.4], [9.86, 6.39, 7.29], [5.8, 8.52, 5.9], [9.48, 10.26, 0.2], [8.87, 8.86, 4.72], [1.46, 4.38, 5.75], [10.31, 7.08, 10.5], [4.03, 3.25, 9.19], [4.84, 7.97, 2.62], [10.56, 5.78, 3.24], [4.14, 5.39, 4.38], [2.61, 6.96, 7.59], [5.84, 2.59, 6.32], [3.41, 1.97, 3.45], [7.4, 5.21, 5.09], [8.02, 10.3, 7.83], [7.34, 2.23, 0.15], [1.01, 9.5, 3.07], [2.51, 8.22, 0.5], [0.66, 1.3, 5.25], [2.5, 4.64, 1.47], [4.7, 0.27, 0.33], [6.25, 0.51, 3.18], [7.28, 4.99, 9.04], [8.44, 2.7, 3.37], [5.75, 4.75, 1.68]], "O": [[0.38, 4.25, 1.78], [1.9, 5.16, 3.72], [7.17, 4.34, 0.34], [10.5, 3.09, 8.67], [1.89, 9.91, 8.93], [0.52, 8.82, 0.48], [5.79, 9.33, 3.77], [6.77, 8.72, 7.96], [4.25, 4.32, 0.33], [9.73, 0.68, 6.95], [4.1, 3.84, 2.95], [2.29, 2.72, 4.99], [8.04, 3.1, 9.07], [10.47, 0.04, 2.02], [6.57, 7.05, 1.74], [2.6, 10.34, 0.68], [8.06, 0.56, 9.74], [4.01, 6.14, 2.15], [0.94, 5.28, 7.72], [6.65, 2.8, 2.29], [1.42, 6.46, 0.83], [1.72, 0.49, 6.74], [0.01, 7.77, 3.57], [2.04, 8.48, 6.6], [6.61, 0.27, 1.16], [9.11, 6.09, 9.21], [7.58, 7.21, 5.25], [8.54, 8.39, 0.28], [8.27, 8.73, 2.82], [4.62, 10.03, 6.19], [8.81, 4.78, 3.66], [6.22, 6.47, 9.78], [10.57, 3.05, 6.07], [2.45, 3.43, 7.69], [3.29, 7.3, 9.5], [5.49, 4.49, 5.69], [5.19, 1.72, 4.59], [1.97, 0.5, 3.77], [10.43, 2.27, 3.58], [4.64, 7.3, 4.58], [9.0, 2.17, 1.32], [7.52, 9.79, 5.81], [0.6, 7.5, 8.58], [9.27, 6.5, 1.62], [1.98, 4.14, 10.05], [4.66, 8.71, 0.64], [7.22, 1.44, 7.28], [4.7, 10.05, 9.11], [8.07, 0.84, 3.82], [0.43, 1.04, 10.43], [7.78, 3.11, 5.4], [9.73, 9.62, 8.92], [4.37, 0.67, 2.29], [9.66, 8.26, 6.6], [10.55, 5.74, 5.41], [5.61, 4.05, 8.24], [2.33, 2.54, 1.75], [4.42, 1.87, 7.49], [6.13, 5.35, 3.55], [4.6, 7.49, 7.34], [3.02, 5.62, 6.11], [10.59, 10.02, 4.83], [3.0, 1.44, 9.61], [8.26, 5.04, 7.08], [2.76, 8.49, 2.52], [5.38, 2.03, 10.24]], "Si": [[1.22, 3.89, 8.65], [8.07, 7.63, 1.67], [1.86, 0.41, 10.08]]}}, "density": {"method": "The volume that VASP's r²SCAN+rVV10 gave after the learned potential's quench.", "known_error": "It was 4% from the measured density (root mean square) in 45 oxide glasses and dense films.", "g_per_cm3": 8.94}, "thermal_conductivity": {"method": "Calculated by the harmonic theory of Allen and Feldman, in r²SCAN+rVV10 without spin, by our plane-wave PAW DFT code. That relaxed the cell's atoms again at its volume, to 0.003 eV/Å, and found its force constants by perturbation theory, at 500 eV and Γ. They were interpolated to 4×4×4 wavevectors, with the long-ranged forces of the Born charges. A mode's diffusivity sums its couplings to the others by the heat flux, and we gave that sum's delta function a Gaussian's standard deviation of 1.1 meV, which is four spacings of the lower half of the modes. The modes have Bose–Einstein statistics, and the structure is frozen at every temperature. Anharmonicity, the long free paths of sound waves, any electrons' heat and a film's interfaces are left out.", "known_error": "It usually reads low, and it failed its check on films. For about 55 bulk oxide glasses at room temperature, it gave a median 0.8 of the measured value, and 0.65 to 1.1 for eight in ten. About a quarter of those were measured as diffusivities, which we multiplied by our own heat capacities. For 19 oxide and nitride films the median was 0.8 too, but that range was 0.5 to 1.6, and it predicted the changes between one laboratory's films no better than assuming none. In–Zn and In–Ga–Zn oxides read 0.45 to 0.75, and no oxide of Hf or Zr could be checked. Other temperatures are nearly unchecked, and the cold values can be much lower still, as Si₃N₄'s was at 100 K.", "at_300_k_w_per_m_k": 0.839, "along_x_y_and_z_at_300_k_w_per_m_k": [0.838, 0.829, 0.848], "by_temperature_w_per_m_k": {"100 K": 0.42, "150 K": 0.575, "200 K": 0.693, "250 K": 0.778, "300 K": 0.839, "400 K": 0.915, "500 K": 0.958, "600 K": 0.983}}, "dielectric_response": {"method": "Perturbation theory in r²SCAN+rVV10 by our DFT code, on a shifted 2×2×2 mesh, with the ions' part from the harmonic modes at Γ. One soft mode can dominate that part in a cell.", "known_error": "These weren't themselves checked against measurements. In 356 oxide cells both constants were a median 2% above those of a method in VASP, whose static constant erred by about 25% against measured oxides. That one was 1.6 to 1.8 times too high for five of nine films with much La or Zr, and only 0.4 to 0.6 of the four highest measured constants, those of Nb₂O₅, SrTa₂O₆, LaLuO₃ and a bismuth borate.", "electronic_dielectric_constant": 4.24, "static_dielectric_constant": 19.7, "mean_born_charges_e": {"Hf": 5.03, "O": -2.44, "Si": 3.39}}, "run_times": ["r²SCAN+rVV10 relaxation, perturbation theory with a field and Allen–Feldman sums in our DFT code (99 atoms): 784 s on 16 vCPUs (AMD EPYC)."]}